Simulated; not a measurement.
{"formula": "LaSc2Zr", "space_group": "R3m", "property": "relaxed structure and formation energy", "method": {"name": "r²SCAN", "program": "dft", "known_error": "On alloys and other crystals with few anions or none in our tests, it missed measured formation enthalpies by 0.05 eV per atom and volumes by 1.5% on average. Its competing phases and elements may have used any of our builds. Put on one zero, their energies agreed within 0.13 meV per atom in nine of ten, but about one magnetic run in fifty ended in another state."}, "notes": ["A learned potential took the relaxation's first steps, and DFT finished it. No distortion of lower symmetry was looked for, except any that an order of spins or orbitals brings, so the crystal may be unstable against one.", "The hull is built from a list of measured and predicted phases of these elements, in the same method. Most of those were relaxed by a learned potential and then loosely by DFT, which in a few left the potential's cell as it was.", "In our tests the cohesive energies of 22 transition metals missed by 0.4 eV per atom on average, and a compound carries its elements' errors in proportion.", "The states at the Fermi level are averaged over about 0.1 eV.", "A label such as Sc1 counts that element's sites, in the structure's order.", "Our list of phases has no other structure of this formula, so none was compared."], "caution": "Some of these results are doubtful; see the notes after them.", "structure": {"cell": {"a": 3.377, "c": 32.599}, "sites": [["La", "3a", 0, 0, 0], ["Sc", "3a", 0, 0, 0.4224], ["Sc", "3a", 0, 0, 0.5754], ["Zr", "3a", 0, 0, 0.1654]], "relaxed_in": "r²SCAN", "before_relaxation": {"source": "a calculated one from the Alexandria database", "space_group": "R3m", "cell": {"a": 3.369, "c": 32.299}, "sites": [["La", "3a", 0, 0, 0], ["Sc", "3a", 0, 0, 0.4222], ["Sc", "3a", 0, 0, 0.5767], ["Zr", "3a", 0, 0, 0.1658]]}}, "values": {"formation_energy_eV_per_atom": 0.083, "energy_above_hull_meV_per_atom": 88, "cohesive_energy_eV_per_atom": 4.34, "band_gap_eV": 0.0, "states_at_fermi_level_per_eV_per_atom": 1.07, "unenhanced_sommerfeld_coefficient_mJ_per_K2_per_mol_of_atoms": 2.53, "density_g_per_cm3": 4.95, "volume_Å3_per_atom": 26.83, "magnetic_order": "ferrimagnetic", "kind_of_order_is_decided_in_this_method": false, "net_moment_μB_per_formula_unit": 0.01, "dimensions_of_bonding": 3, "is_polar": true, "nearest_neighbours_Å": {"Sc–Zr": 3.16, "La–La": 3.38}, "neighbours": {"La": "6 La at 3.38 Å and 6 Sc (3 at 3.50 and 3 at 3.56 Å) [cuboctahedron]", "Sc1": "3 Zr at 3.16 Å, 6 Sc at 3.38 Å and 3 La at 3.50 Å [anticuboctahedron]", "Sc2": "3 Zr at 3.17 Å, 6 Sc at 3.38 Å and 3 La at 3.56 Å [cuboctahedron]", "Zr": "6 Sc (3 at 3.16 and 3 at 3.17 Å) and 6 Zr at 3.38 Å [anticuboctahedron]"}, "lowest_mixture_of_other_formulas": [{"formula": "Sc", "share_of_atoms": 0.469}, {"formula": "ScZr8", "space_group": "P6/mmm", "share_of_atoms": 0.281, "formation_energy_eV_per_atom": -0.02, "structure_is_by_analogy": true}, {"formula": "La", "share_of_atoms": 0.25}], "energy_above_that_mixture_meV_per_atom": 88}, "notes_on_the_results": {"notes": ["The formation energy is relative to double hcp La, hcp Sc (ferromagnetic in r²SCAN, unlike the real metal; the moments lower that metal by about 40 meV per Sc atom) and ω-Zr (lower in r²SCAN than its usual form).", "The magnetic order is undecided, since the lowest states are too close to rank with confidence. DFT often gives a metal weak moments that the real one lacks, so this one's may not be real."]}, "run_times": {"relaxation_and_ground_state": ["The learned potential PET-MAD, first guess at the structure, which DFT may not use (4 atoms): 8 s on 4 vCPUs (AMD EPYC).", "r²SCAN single point, 9 runs (4 atoms): from 9 s (432 k-points, light settings) to 55 s (432 k-points, spin-polarised, light settings) on 4 vCPUs (Intel Xeon), summing to 4.9 min.", "r²SCAN single point (8 atoms, 196 k-points, spin-polarised, light settings): 22 s on 16 vCPUs (Intel Xeon).", "r²SCAN relaxation, 4 runs (4 atoms): from 33 s (432 k-points, spin-polarised, 6 steps) to 2.0 min (2,000 k-points, spin-polarised, 4 steps) on 16 vCPUs (Intel Xeon), summing to 3.7 min.", "r²SCAN single point with band energies (4 atoms, 2,000 k-points, bands at 208 k-points, spin-polarised): 69 s on 16 vCPUs (Intel Xeon).", "Together these used 1.7 vCPU-hours."]}}